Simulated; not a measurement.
{"formula": "Cs5LiFe2F12", "space_group": "R-3m", "property": "electric field gradients and quadrupole couplings", "method": {"name": "r²SCAN+U (U = 2.5 eV on Fe)", "program": "dft", "known_error": "In our tests on 74 crystals, none a known magnet or with a U, 83 quadrupole couplings lay typically 10% from the measured ones, but small ones can be far off, and in four salts with nearly degenerate d orbitals Fe's Mössbauer splittings were mostly 1.6 to 3 times too large."}, "notes": ["The gradients are for atoms at rest. Vzz is the tensor's principal value of largest size. A coupling is the size of eQVzz/h, for the isotope's tabulated quadrupole moment Q (Stone, IAEA, INDC(NDS)-0833, 2021). A site's number counts its element's sites in the structure's order.", "The gradients are those of the magnetic state, whose order, uneven filling of the orbitals or slight distortion can give a site a gradient or an asymmetry that the structure's symmetry forbids. Where it makes a site's atoms differ, the largest is given. An NQR line leaves out the hyperfine field of that order, which would split it.", "The remaining notes are on the crystal's structure and ground state.", "In our tests on five chlorides and bromides, the gap in r²SCAN with a U was up to 1.5 eV too narrow. We have tested no fluoride, whose gap may be several eV too narrow.", "r²SCAN+U can choose the wrong magnetic order, or give one to a crystal that really has none."], "caution": "The crystal's structure or ground state is in some doubt; see the notes after the results.", "values": {"sites": {"Cs1": {"Vzz_1e21_V_per_m2": -14.5, "asymmetry": 0.0, "isotope": "133Cs", "quadrupole_coupling_size_MHz": 1.2, "highest_NQR_line_MHz": 0.258}, "Cs2": {"Vzz_1e21_V_per_m2": 2.95, "asymmetry": 0.0, "isotope": "133Cs", "quadrupole_coupling_size_MHz": 0.245, "highest_NQR_line_MHz": 0.052}, "Cs3": {"Vzz_1e21_V_per_m2": 7.8, "asymmetry": 0.0, "isotope": "133Cs", "quadrupole_coupling_size_MHz": 0.647, "highest_NQR_line_MHz": 0.139}, "Li": {"Vzz_1e21_V_per_m2": 0.083, "asymmetry": 0.0, "Vzz_axis": "along c", "isotope": "7Li", "quadrupole_coupling_size_MHz": 0.081, "highest_NQR_line_MHz": 0.04}, "Fe": {"Vzz_1e21_V_per_m2": -0.31, "asymmetry": 0.0}, "F1": {"Vzz_1e21_V_per_m2": 5.61, "asymmetry": 0.33}, "F2": {"Vzz_1e21_V_per_m2": 5.76, "asymmetry": 0.1}}}, "structure": {"cell": {"a": 6.322, "c": 34.301}, "sites": [["Cs", "3a", 0, 0, 0], ["Cs", "6c", 0, 0, 0.135], ["Cs", "6c", 0, 0, 0.268], ["Li", "3b", 0, 0, 0.5], ["Fe", "6c", 0, 0, 0.4237], ["F", "18h", 0.1386, 0.8614, 0.4609], ["F", "18h", 0.1476, 0.8524, 0.6062]], "relaxed_in": "r²SCAN+U (U = 2.5 eV on Fe)", "starting_structure": "a calculated one from the Open Quantum Materials Database"}, "ground_state": {"method": "r²SCAN+U", "program": "dft", "energy_above_hull_meV_per_atom": 0, "magnetic_order": "antiferromagnetic", "kind_of_order_is_decided_in_this_method": false}, "notes_on_the_results": {"notes": ["The remaining notes are on the crystal's structure and ground state.", "The crystal's relaxation moved far from the starting structure.", "The magnetic order is undecided, since the lowest states are too close to rank with confidence.", "The gap depends on the order: in r²SCAN+U and on the same k-points, another state, with a net moment of 10.0 μB per formula unit, has a gap that is 0.10 eV narrower."]}, "run_times": {"this_property": ["r²SCAN+U single point with electric field gradients (20 atoms, 108 k-points, spin-polarised): 29 s on 16 vCPUs (Intel Xeon)."]}}